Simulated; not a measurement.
{"formula": "SbO(AsO4)", "space_group": "P2_12_12_1", "property": "point defect", "of": {"defect": "Mo on As's site"}, "method": {"name": "HSE06 supercell at one k-point, with the atoms held where r²SCAN left them after a search in PBEsol, and corrected for its size", "program": "VASP 6.6.1, with our DFT code for the band gap and the permittivities, and pydefect 0.10.1 for the correction", "known_error": "Twenty donors' levels were 0.13 eV from measured ones on average, but the eight deeper than 0.1 eV were 0.3 off and the worst 1.2."}, "notes": ["Charges from +1 to −1 were calculated, in a supercell of 56 atoms whose images lie 9.8 Å apart. There, at one mean-value k-point, away from Γ, VASP relaxed twelve defect structures with PBEsol, and then, with r²SCAN, the best at each charge that the defect held. A relaxation stops, often at its first step in the second functional, once it is predicted to gain under 4 meV more in the first or 8 meV in the second, and that gain is counted. One that runs out of steps may have up to 50 meV left. The size correction (after Kumagai and Oba) uses a static permittivity of 6.5 to 8.4 by axis.", "Only the nearest neighbours are listed, so longer bonds may be left out.", "The remaining notes are on the crystal's structure and ground state.", "The gap in r²SCAN is typically 20 to 30% too narrow, by our tests."], "caution": "Some of these results are doubtful; see the notes after them.", "structure": {"cell": {"a": 4.923, "b": 8.789, "c": 9.215}, "sites": [["Sb", "4a", 0.1171, 0.152, 0.3972], ["As", "4a", 0.1069, 0.5291, 0.7879], ["O", "4a", 0.0503, 0.5011, 0.9675], ["O", "4a", 0.0797, 0.8243, 0.0283], ["O", "4a", 0.1778, 0.6123, 0.2454], ["O", "4a", 0.1869, 0.0201, 0.8061], ["O", "4a", 0.2226, 0.706, 0.7494]], "relaxed_in": "r²SCAN", "starting_structure": "a calculated one from the Materials Project"}, "values": {"host_band_gap_eV": 3.97, "stable_charges": [1, 0], "further_charges_may_be_stable": true, "transition_levels": [{"charges": "+1/0", "above_valence_band_eV": null, "below_conduction_band_eV": null}]}, "ground_state": {"method": "r²SCAN", "program": "our DFT code", "energy_above_hull_meV_per_atom": 0, "magnetic_order": "none"}, "notes_on_the_results": {"notes": ["VASP then ran HSE06 on two of the defect's structures and on the perfect cell, with the atoms held. Those are the states that were stable in r²SCAN or might become so, with any other spin that lay lowest in PBEsol but that neither of the two could hold, and the hybrid hasn't tested any other charge. The valence-band top is the perfect cell's highest level, moved by r²SCAN's step from its k-point to the true top, and the gap of 4.0 eV is HSE06's by our DFT code. These values leave out spin–orbit coupling, which hardly changes the ground state's gap.", "As the Fermi level rises through the gap, the defect's charge goes from +1 to 0. (+1/0) isn't settled: at a charge of 0, the study in r²SCAN, with self-interaction taken out, traps its electron, and the hybrid binds it less than that study does, and by under 0.6 eV if at all, on a structure from that study. It isn't known whether the defect can turn negative.", "Counting from the valence-band top, the study from r²SCAN's energies, in the same gap, has (+1/0) at 2.87 eV. That study's energy at a charge of 0 isn't plain r²SCAN's, whose self-interaction tends to spread a carrier. The trapped electron's energy is taken from its orbital, as calculated in the same structure without that carrier. Not all of that study's levels are settled.", "At a charge of +1, it has 4 O at 1.76 Å, where As had 4 O at 1.69 Å.", "At a charge of +1, HSE06 leaves a force of 0.9 eV/Å, net of any in the perfect cell, on an atom, so that state might gain up to some tenths of an eV by relaxing. With self-interaction taken out, the study in r²SCAN traps an electron 1.10 eV from the conduction-band bottom, at a charge of 0. Methods can differ by half an eV or more on such a carrier, even on one structure.", "Where Mo has a partly filled d or f shell, its levels are less sure, since its structures and spins come from semilocal functionals, and a hybrid too can misplace such a shell. At a charge of −1 the extra electrons spread widely from each of the search's usual starting structures that settled in PBEsol, whose conduction band lies too low. So four distorted starting structures were relaxed again at a k-point where that band lies 0.69 eV higher. None gave a settled structure with those electrons localised in the gap. A DX centre isn't ruled out.", "These further numbers aren't settled. A state at a charge of 0 isn't counted, since a carrier is bound less than in r²SCAN with its self-interaction taken out. If it is counted, then by HSE06's own states, at +1 and 0, (+1/0) lies 0.55 eV below the conduction-band bottom.", "No starting structure put a second electron into the first one's distortion, so a state with two may lie lower than any here, which would deepen its level or add one.", "HSE06 often makes so wide a gap too narrow, by a few tenths of an eV or, in the widest, by over 2 eV, so levels may lie further from one edge or both than is given, and one just inside the true gap may be missed.", "The remaining notes are on the crystal's structure and ground state.", "Only estimates put some other structures of this formula higher, so one may still be lower. They rest partly on a stored DFT result in our DFT code's r²SCAN+rVV10, shifted by a fit to the scale of our DFT code's r²SCAN, and partly on a structure that a learned potential relaxed, and DFT didn't."]}, "run_times": {"this_property": ["Our DFT code, r²SCAN single point (28 atoms, 24 k-points): 16 s on 4 vCPUs (AMD EPYC).", "Our DFT code, HSE06 single point with band energies (28 atoms, 45 k-points, bands at 1 k-point): 3.5 min on 16 vCPUs (AMD EPYC).", "Our DFT code, r²SCAN single point with band energies (28 atoms, 54 k-points, bands at 4 k-points): 37 s on 4 vCPUs (AMD EPYC).", "Our DFT code, r²SCAN DFPT Γ-point phonons, permittivity and Born charges with their ground state (28 atoms, 54 k-points, further k-points of its own for the field's response): 2.5 min on 16 vCPUs (AMD EPYC).", "pydefect, finite-size charge corrections, 19 runs: 2 to 3 s each on 4 vCPUs (AMD EPYC), summing to 51 s.", "Its runs, timed or not, include those on the perfect crystal, and the semilocal search for the defect's structures."]}}